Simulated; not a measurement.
{"formula": "CrPt3", "space_group": "Pm-3m", "property": "dilute substitutional solute", "of": {"solute": "Al"}, "method": {"name": "r²SCAN supercell, relaxed in a fixed cell and corrected for its strain", "program": "dft", "known_error": "In pure non-magnetic metals, plain r²SCAN missed 22 measured heats of solution by 0.13 eV on average and up to 0.5, 32 changes of volume by 0.6 Å³ and up to 3.8, with transition metals' the worst, and 18 bindings with a vacancy by 0.07 eV and up to 0.2, and all three heats at saturation were 0.3 to 0.7 eV too high; no compound was checked; no magnet was checked in this functional."}, "notes": ["One atom of Al took the place of one of Cr or Pt in an antiferromagnetic supercell of 80 atoms that repeats every 8.7 Å, and the atoms were relaxed in the fixed cell. Each of four unlike sites was calculated.", "The values leave out spin–orbit coupling.", "The remaining notes are on the crystal's structure and ground state.", "A non-collinear magnetic order, of which none was calculated, may be lower.", "r²SCAN can give a metal moments that are too large, or that the real one lacks, and can choose the wrong order."], "caution": "The crystal's structure or ground state is in some doubt; see the notes after the results.", "values": {"replaces": "Cr", "heat_of_solution_from_its_element_eV": -2.66, "chemical_potential_of_the_replaced_atom_for_that_heat_from_its_element_eV": -1.19, "heat_of_solution_at_saturation_eV": 0.14, "change_of_volume_Å3_per_solute_atom": -0.2}, "structure": {"cell": {"a": 3.9}, "sites": [["Cr", "1a", 0, 0, 0], ["Pt", "3c", 0, 0.5, 0.5]], "relaxed_in": "r²SCAN", "starting_structure": "a measured one from the Crystallography Open Database"}, "ground_state": {"method": "r²SCAN", "program": "dft", "energy_above_hull_meV_per_atom": 0, "magnetic_order": "antiferromagnetic", "kind_of_order_is_decided_in_this_method": false}, "notes_on_the_results": {"notes": ["Its heat of solution on Cr is −2.66 eV, counted from fcc Al (space group Fm-3m), so dissolving it gives off heat. That is for the growth of the host that favours the solute most, with a chemical potential, counted from the element at 0 K, of −1.19 eV for Cr, in equilibrium with solid CrPt₅ from Alexandria. The heat would be −2.08 eV on Pt, −1.94 eV on Pt and −1.88 eV on Pt, in the growth that favours each. So those differences needn't be site preferences. The Al prefers the site of Cr to that of Pt by 0.64 eV where the host is grown poorest in Cr, and the site of Cr to that of Pt by 0.42 eV where it is poorest in Pt. At saturation the heat on Cr is 0.14 eV, with chemical potentials, counted from the elements at 0 K, of −2.64 eV for Al and −1.04 eV for Cr, in equilibrium with solid Pt₃Al from the Materials Project. The higher the heat at saturation, the less dissolves.", "With the Al on Cr, relaxing moves the nearest atoms: 12 Pt by 0.01 Å inwards. The Al ends 0.04 Å off the site, and as nearest neighbours has 12 Pt at 2.75 Å. By the cell's stress and the host's bulk modulus, each atom of Al would hardly change the crystal's volume, by −0.2 Å³. The Al itself has next to no moment. The cell has a net moment of 3.08 μB.", "On Pt the Al would change the volume by −1.0 Å³, and has 8 Pt at 2.65 to 2.69 Å and 4 Cr at 2.80 Å. On Pt it would change the volume by −0.9 Å³, and has 8 Pt at 2.66 to 2.69 Å and 4 Cr at 2.84 Å. On Pt it would change the volume by −0.8 Å³, and has 8 Pt at 2.69 Å and 4 Cr at 2.81 Å.", "No site between the atoms was calculated. Each cell was relaxed again after the Al had been pushed 0.3 Å off its place, so that no symmetry could hold it. That gained no more than 0.02 eV. A lower form may still have been missed. Zero-point motion and the entropy of vibrations are left out.", "The remaining notes are on the crystal's structure and ground state.", "Learned potentials relaxed some other structures of this formula and put them higher, and DFT didn't calculate them, so one may still be lower.", "The magnetic order is undecided, since the lowest states are too close to rank with confidence.", "In its magnetic order, a distortion strains the crystal by up to 0.5% and shifts atoms by up to 0.04 Å, which is averaged out in the structure that is given."]}, "run_times": {"this_property": ["Choice of a supercell: 1 s on 16 vCPUs (AMD EPYC).", "r²SCAN single point (16 atoms, 700 k-points, spin-polarised): 3.1 min on 16 vCPUs (AMD EPYC).", "r²SCAN single point, 3 runs (spin-polarised): from 3.5 min (16 atoms, 700 k-points) to 11 min (80 atoms, 140 k-points) on 16 vCPUs (AMD EPYC), summing to 20 min.", "r²SCAN single point, 3 runs (80 atoms, 140 k-points, spin-polarised): 12 to 20 min each on 32 vCPUs (Intel Xeon), summing to 50 min.", "r²SCAN relaxation in a fixed cell, 12 runs (80 atoms, 18 k-points, spin-polarised): from 3.0 min to 5.8 min (both of those: 5 steps) on 16 vCPUs, summing to 59 min.", "Together these used 49 vCPU-hours.", "Its runs, timed or not, include those on the perfect crystal, but not any shared ones behind its elements' energies and its competing phases."]}}